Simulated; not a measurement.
{"formula": "Ni4Pd3Pt2", "space_group": "C2/m", "property": "magnetic ground state among collinear orders", "method": {"name": "r²SCAN", "program": "dft", "known_error": "On metals of V to Ni other than oxides and halides in our tests, it told rightly whether a magnet has a net moment or is an antiferromagnet in 82 of 96, made strong magnets' net moments 14% too large on average, and gave moments to 13 of 22 that have no magnetic order. Its competing phases and elements may have used any of our builds. Put on one zero, their energies agreed within 0.13 meV per atom in nine of ten, but about one magnetic run in fifty ended in another state."}, "notes": ["The moments are spins alone, and a site's is that within a sphere whose radius is about 0.4 of its atom's shortest bond.", "A label such as Ni1 counts that element's sites, in the structure's order.", "The values with spin–orbit coupling rest on a further run, with no atom moved and the spins started along c. All the others leave it out.", "Moments that are too large can reverse the polarisation's sign, as they do in iron.", "In our tests r²SCAN made most magnetic metals' net moments too large, a few by over half. A weak moment can be several times too large, and even a large one may not be real."], "caution": "Some of these results are doubtful; see the notes after them.", "structure": {"cell": {"a": 8.191, "b": 3.83, "c": 7.932, "beta": 105.36}, "sites": [["Ni", "4i", 0.0004, 0, 0.6682], ["Ni", "4i", 0.3364, 0, 0.1122], ["Pd", "2a", 0, 0, 0], ["Pd", "4i", 0.3343, 0, 0.4371], ["Pt", "4i", 0.3287, 0, 0.7842]], "relaxed_in": "r²SCAN", "starting_structure": "a calculated one from the Alexandria database"}, "values": {"magnetic_order": "ferromagnetic", "kind_of_order_is_decided_in_this_method": true, "net_moment_μB_per_formula_unit": 5.52, "magnetisation_T": 0.54, "site_moments_μB": {"Ni1": 1.04, "Ni2": 1.05, "Pd1": 0.32, "Pd2": 0.3, "Pt": 0.4}, "spin_polarisation_at_fermi_level_percent": -71, "with_spin_orbit": {"sizes_of_spin_moments_μB": {"Ni": 1.04, "Pd": 0.31, "Pt": 0.4}, "net_spin_moment_μB_per_formula_unit": 5.5}, "without_it_on_the_same_k_points": {"sizes_of_spin_moments_μB": {"Ni": 1.06, "Pd": 0.32, "Pt": 0.41}, "net_spin_moment_μB_per_formula_unit": 5.64}, "list_of_orders": [{"order": "parallel spins", "energy_meV_per_magnetic_atom": 0}, {"order": "spins opposed in none of the Ni1–Ni1 pairs at 2.67 Å, none of the Ni1–Ni2 pairs at 2.69 Å, none of the Ni2–Ni2 pairs at 2.74 Å and all at 3.59 Å (0.1 μB on Pt)", "energy_meV_per_magnetic_atom": 43}, {"order": "spins opposed in none of the Ni2–Pt pairs at 2.60 Å, all of the Ni1–Ni1 pairs at 2.67 Å, none of the Ni1–Ni2 pairs at 2.69 Å, none of the Ni2–Ni2 pairs at 2.74 Å and none at 3.59 Å", "energy_meV_per_magnetic_atom": 45}]}, "ground_state": {"method": "r²SCAN", "program": "dft", "energy_above_hull_meV_per_atom": 31}, "notes_on_the_results": {"notes": ["By their coarse meshes of k-points, the list's energies can be several meV off.", "The polarisation is averaged over about 0.1 eV, and is negative since it favours the minority spin.", "This is the lowest state found from 37 collinear starts. The list's distances and energies, per Ni, are from rougher runs with fewer k-points, on the structure relaxed from parallel spins. With the two compared states relaxed and with the full k-points, the best other state lies 41 meV per Ni higher. The list leaves out further states, from +53 up."]}}